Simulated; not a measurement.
{"formula": "Cs2NaCrF6", "space_group": "R-3m", "property": "phonon spectrum", "method": {"name": "harmonic phonons by finite displacements in r²SCAN+U", "program": "The DFT code for the forces and phonopy 4.13 for the interpolation, with our own scripts for the force constants and sums", "known_error": "In our tests of r²SCAN on magnetic insulators, mostly with a U, the highest optical frequency at Γ, without any longitudinal shift, was typically 1% from the measured one and at worst 35% (17 crystals), and the entropy, which lacks the spins' part, up to 22% too low (4)."}, "notes": ["The force constants are from frozen waves at 4 distinct wavevectors, on a superlattice that is at least 12 Å across.", "The LO–TO splitting is from Born charges and ε∞ found by perturbation theory with PBEsol+U, on the crystal as relaxed in PBEsol+U, with a U of 2.8 eV on Cr, so the longitudinal modes and the highest frequency are less sure than the rest.", "The optical frequencies at Γ are without the shift of the longitudinal modes.", "The sums over the modes are given whether or not the crystal survives to each temperature, and leave out anharmonicity, thermal expansion and the spins' part.", "An instability between the calculated wavevectors could be missed, as could a weak one to a uniform strain.", "The Debye temperature is that of a Debye spectrum with the same mean frequency, and can lie far from the usual one, which rests on the sound waves.", "The dispersion's lines are in the reciprocal axes of the conventional cell, and run from Γ up to the wave that doubles the primitive cell. A point with * is interpolated, which is least sure for the lowest branches, and can make a real mode imaginary. At ζ = 0 the longitudinal modes have their shift for that direction.", "Wavevectors q are in the reciprocal axes of the conventional cell.", "The remaining notes are on the crystal's structure and ground state.", "In our tests on five chlorides and bromides, the gap in r²SCAN with a U was up to 1.5 eV too narrow. We have tested no fluoride, whose gap may be several eV too narrow.", "r²SCAN+U can choose the wrong magnetic order, or give one to a crystal that really has none."], "caution": "The crystal's structure or ground state is in some doubt; see the notes after the results.", "values": {"has_imaginary_modes": false, "highest_frequency_cm-1": 570, "optical_frequencies_at_gamma_cm-1": [56, 56, 56, 56, 60, 65, 74, 77, 77, 85, 93, 93, 97, 97, 103, 110, 110, 113, 132, 132, 135, 190, 190, 192, 203, 203, 203, 205, 205, 219, 233, 233, 239, 244, 244, 248, 255, 255, 279, 279, 295, 295, 295, 303, 323, 419, 419, 429, 429, 496, 496, 506, 506, 506, 515, 526, 563], "highest_longitudinal_frequency_at_gamma_cm-1": 568, "frequencies_at_zone_boundary_cm-1": {"q = (0, 0, 3/2)": [33, 33, 33, 33, 55, 57, 64, 64, 64, 66, 76, 76, 92, 92, 96, 96, 104, 110, 110, 112, 112, 120, 136, 136, 191, 191, 192, 196, 196, 203, 210, 210, 232, 233, 233, 240, 244, 244, 255, 255, 273, 279, 279, 294, 295, 295, 305, 328, 420, 420, 428, 428, 498, 498, 504, 504, 515, 526, 558, 570], "q = (0, 1/2, 1)": [52, 52, 53, 56, 58, 61, 64, 67, 69, 72, 76, 85, 89, 93, 94, 99, 105, 111, 113, 120, 122, 134, 137, 138, 183, 183, 198, 200, 203, 204, 204, 212, 220, 233, 235, 236, 239, 240, 254, 263, 277, 279, 286, 289, 297, 302, 308, 321, 419, 428, 432, 446, 494, 496, 506, 508, 514, 525, 535, 554], "q = (1/2, 0, 1/2)": [52, 53, 55, 59, 60, 60, 61, 69, 71, 71, 80, 86, 92, 92, 93, 98, 109, 110, 115, 116, 120, 128, 134, 138, 187, 191, 194, 194, 198, 202, 208, 213, 221, 233, 235, 238, 240, 243, 254, 264, 270, 280, 288, 295, 296, 296, 310, 320, 419, 428, 431, 442, 498, 500, 504, 514, 523, 526, 537, 538]}, "dispersion_cm-1": {"(ζ, 0, 0)": {"ζ = 0": [0, 0, 0, 56, 56, 56, 56, 60, 65, 74, 77, 77, 85, 93, 93, 97, 103, 103, 110, 113, 130, 132, 132, 135, 190, 192, 192, 203, 203, 205, 205, 219, 219, 233, 234, 239, 244, 244, 248, 255, 255, 279, 285, 295, 295, 296, 303, 323, 419, 419, 429, 429, 496, 504, 506, 507, 515, 526, 557, 563], "ζ = 3/4*": [39, 40, 47, 52, 58, 60, 63, 66, 69, 73, 75, 76, 91, 92, 95, 99, 103, 108, 111, 117, 117, 125, 136, 138, 188, 190, 195, 195, 199, 207, 211, 211, 222, 233, 234, 239, 242, 246, 254, 258, 264, 279, 284, 293, 296, 298, 306, 324, 420, 427, 428, 435, 498, 503, 504, 514, 515, 525, 545, 553], "ζ = 3/2": [52, 52, 53, 56, 58, 61, 64, 67, 69, 72, 76, 85, 89, 93, 94, 99, 105, 111, 113, 120, 122, 134, 137, 138, 183, 183, 198, 200, 203, 204, 204, 212, 220, 233, 235, 236, 239, 240, 254, 263, 277, 279, 286, 289, 297, 302, 308, 321, 419, 428, 432, 446, 494, 496, 506, 508, 514, 525, 535, 554]}, "(ζ, ζ, 0)": {"ζ = 0": [0, 0, 0, 56, 56, 56, 56, 60, 65, 74, 77, 77, 85, 93, 93, 97, 103, 103, 110, 113, 130, 132, 132, 135, 190, 192, 192, 203, 203, 205, 205, 219, 219, 233, 234, 239, 244, 244, 248, 255, 255, 279, 285, 295, 295, 296, 303, 323, 419, 419, 429, 429, 496, 504, 506, 507, 515, 526, 557, 563], "ζ = 1/3*": [52, 53, 57, 60, 61, 63, 66, 67, 68, 72, 74, 87, 88, 95, 100, 103, 110, 114, 115, 118, 119, 124, 135, 136, 186, 186, 194, 196, 199, 206, 206, 216, 220, 234, 234, 236, 241, 249, 249, 262, 264, 284, 287, 292, 300, 305, 306, 320, 425, 425, 434, 435, 495, 506, 512, 515, 523, 524, 528, 535], "ζ = 1/2": [52, 52, 53, 56, 58, 61, 64, 67, 69, 72, 76, 85, 89, 93, 94, 99, 105, 111, 113, 120, 122, 134, 137, 138, 183, 183, 198, 200, 203, 204, 204, 212, 220, 233, 235, 236, 239, 240, 254, 263, 277, 279, 286, 289, 297, 302, 308, 321, 419, 428, 432, 446, 494, 496, 506, 508, 514, 525, 535, 554]}, "(0, 0, ζ)": {"ζ = 0": [0, 0, 0, 56, 56, 56, 56, 60, 67, 74, 77, 77, 93, 93, 97, 97, 103, 107, 110, 110, 113, 132, 132, 137, 190, 190, 192, 203, 203, 203, 205, 205, 219, 233, 233, 244, 244, 248, 255, 255, 271, 279, 279, 295, 295, 295, 303, 328, 419, 419, 429, 429, 496, 496, 506, 506, 515, 526, 556, 568], "ζ = 3/4*": [17, 17, 32, 46, 46, 61, 62, 62, 66, 72, 77, 77, 93, 93, 96, 96, 103, 108, 110, 110, 113, 129, 134, 134, 190, 190, 192, 199, 199, 203, 209, 209, 225, 233, 233, 244, 244, 245, 255, 255, 272, 279, 279, 295, 295, 295, 304, 328, 420, 420, 429, 429, 497, 497, 505, 505, 515, 526, 557, 569], "ζ = 3/2": [33, 33, 33, 33, 55, 57, 64, 64, 64, 66, 76, 76, 92, 92, 96, 96, 104, 110, 110, 112, 112, 120, 136, 136, 191, 191, 192, 196, 196, 203, 210, 210, 232, 233, 233, 240, 244, 244, 255, 255, 273, 279, 279, 294, 295, 295, 305, 328, 420, 420, 428, 428, 498, 498, 504, 504, 515, 526, 558, 570]}}, "density_of_states": {"bin_width_cm-1": 40, "percent_of_modes": [1, 18, 15, 6, 8, 12, 9, 9, 2, 0, 6, 0, 8, 5, 0]}, "mean_frequency_cm-1": 230, "mean_frequency_by_element_cm-1": {"Cs": 68, "Na": 209, "Cr": 338, "F": 270}, "debye_temperature_of_the_mean_frequency_K": 442, "widest_gap_cm-1": 91, "branch_groups": [{"branches": 24, "range_cm-1": [0, 142], "kinetic_energy_percent": {"Cs": 50, "F": 40}}, {"branches": 23, "range_cm-1": [183, 310], "kinetic_energy_percent": {"F": 72, "Na": 23}}, {"branches": 1, "range_cm-1": [320, 328], "kinetic_energy_percent": {"F": 86, "Cr": 14}}, {"branches": 4, "range_cm-1": [419, 446], "kinetic_energy_percent": {"F": 99}}, {"branches": 8, "range_cm-1": [494, 570], "kinetic_energy_percent": {"F": 64, "Cr": 36}}], "zero_point_energy_meV_per_atom": 42.8, "vibrational_free_energy_meV_per_atom": {"50 K": 42, "100 K": 38, "200 K": 21, "298 K": -5, "600 K": -128, "1000 K": -348}, "vibrational_entropy_J_per_K_mol_atoms": {"50 K": 3.9, "100 K": 10.6, "200 K": 21.9, "298 K": 30.1, "600 K": 46.4, "1000 K": 58.8}, "isochoric_heat_capacity_J_per_K_mol_atoms": {"50 K": 6.7, "100 K": 12.9, "200 K": 19.3, "298 K": 21.9, "600 K": 24.1, "1000 K": 24.6}, "isochoric_specific_heat_at_298_K_J_per_g_K": 0.481, "mean_on_site_force_constant_N_per_m": {"Cs": 41, "Na": 64, "Cr": 456, "F": 103}, "rms_displacement_along_one_axis_at_298_K_Å": {"Cs": 0.124, "Na": 0.113, "Cr": 0.092, "F": 0.128}, "rms_displacement_along_one_axis_at_0_K_Å": {"Cs": 0.045, "Na": 0.063, "Cr": 0.041, "F": 0.068}, "rms_displacement_by_axis_at_298_K_Å": {"Cs": {"c": 0.132, "perpendicular to c": 0.12}, "Na": {"c": 0.107, "perpendicular to c": 0.116}, "Cr": {"c": 0.09, "perpendicular to c": 0.092}, "F": {"c": 0.128, "perpendicular to c": 0.127}}}, "structure": {"cell": {"a": 6.232, "c": 30.254}, "sites": [["Cs", "6c", 0, 0, 0.1279], ["Cs", "6c", 0, 0, 0.2822], ["Na", "6c", 0, 0, 0.4033], ["Cr", "3a", 0, 0, 0], ["Cr", "3b", 0, 0, 0.5], ["F", "18h", 0.142, 0.858, 0.4617], ["F", "18h", 0.1471, 0.8529, 0.0362]], "relaxed_in": "r²SCAN+U (U = 1 eV on Cr)", "starting_structure": "a measured one from the Crystallography Open Database"}, "ground_state": {"method": "r²SCAN+U", "program": "dft", "energy_above_hull_meV_per_atom": 0, "magnetic_order": "ferromagnetic", "kind_of_order_is_decided_in_this_method": false}, "notes_on_the_results": {"notes": ["The zone's boundary is listed only where a wave doubles the cell. The softest mode there has 61% of its kinetic energy on Cs and 23% on F, and moves the atoms mostly perpendicular to c.", "The forces are those of its calculated ferromagnetic order at 0 K.", "The remaining notes are on the crystal's structure and ground state.", "The magnetic order is undecided, since the lowest states are too close to rank with confidence."]}, "run_times": {"this_property": ["r²SCAN+U single point (20 atoms, 32 k-points, spin-polarised): 20 s on 4 vCPUs (AMD EPYC).", "r²SCAN+U single point, 64 runs (spin-polarised): from 15 s (20 atoms, 32 k-points) to 55 s (40 atoms, 16 k-points) on 16 vCPUs, summing to 30 min.", "PBEsol+U single point, 2 runs (20 atoms, spin-polarised): 12 s (32 k-points) and 23 s (108 k-points) on 4 vCPUs (AMD EPYC).", "PBEsol+U relaxation (20 atoms, 32 k-points, spin-polarised, 5 steps): 10 s on 16 vCPUs (AMD EPYC).", "PBEsol+U single point with band energies, 2 runs (20 atoms, 108 k-points, spin-polarised): 12 s (bands at 41 k-points) and 12 s (bands at 20 k-points) on 16 vCPUs (AMD EPYC).", "PBEsol+U DFPT permittivity and Born charges with their ground state (20 atoms, 32 k-points, further k-points of its own for the field's response, spin-polarised): 23 s on 16 vCPUs (AMD EPYC).", "phonopy, phonon spectrum and thermal properties from given force constants (20 atoms): 5 s on 4 vCPUs (AMD EPYC).", "phonopy, phonon density of states from given force constants (20 atoms): 3 s on 4 vCPUs (AMD EPYC).", "phonopy, phonon dispersion from given force constants (20 atoms): 1 s on 4 vCPUs (AMD EPYC).", "Together these used 8.3 vCPU-hours."]}}